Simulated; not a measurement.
{"fragment": "NH3", "formula": "H3N", "covered_by": "CO*, 8 in the cell, or 7.8 a nm²", "face": "Ir(111)", "about": "Part of a network of reactions for the thermal atomic layer deposition of Ir on itself. The slab was cut from the crystal at rev-vdW-DF2's lattice (a = 3.859 Å), and is 11.1 Å thick, with its lowest 67% of atoms held. In rev-vdW-DF2's tests of this slab with Cl, CO and an adatom, a finer k-mesh than the energies' moved an energy of adsorption by up to 0.02 eV (1.0%), a wider cell (where the site was the same) by 0.05 eV (2.3%), and more held layers by 0.06 eV (2.9%), where the percentages are of those energies' mean size.", "method": "Plane-wave PAW DFT in our DFT code. rev-vdW-DF2 made the structures and vibrations, from starts that learned potentials proposed, and r²SCAN+rVV10, optB88-vdW and RPBE are single points on those structures. optB88-vdW is close kin to rev-vdW-DF2, so their agreement shows little. RPBE has no dispersion, so it binds large fragments too weakly, to the slab and to each other. A star marks what is adsorbed. Energies are electronic, with no zero-point energy unless they say so. PET-MAD ran with D3 dispersion. The slab is Ir96, with its lowest 64 atoms held, in a cell of 1.03 nm² by 27.5 Å, with a dipole correction. Its k-mesh is 2×2 shifted for structures and 3×3 shifted for energies, which are extrapolated from a Gaussian smearing of 0.2 eV. Each energy had a search for lower electronic states. rev-vdW-DF2's also tested for a magnet, and the other methods have spin only where it found one. In a bond or a structure the slab's atoms are marked (s) and the layer's (l), and z is from the slab's highest atom under the layer alone. Atoms count as bonded within 1.22 times the sum of their covalent radii plus 0.1 Å, and hollows of different stacking aren't told apart. Wavenumbers are with the slab held still, so by the reduced mass the stretch of a bond to one of its atoms is too low, by up to about half where that atom is much the lighter. The layer is held still too, so the stretch of a heavy atom's bond to one of its light atoms can be several times too low. The layer's copies are spectators, and whatever the equation names is added to them. Every structure has that same count, which stay whole on the slab but are arranged anew, and its energy is taken against the layer alone, as its own search arranged it, which needn't be the lowest way. What is added can squeeze the spectators into the rest of a small cell, which can cost more than on a wide face at this coverage. Only a metal atom that is added, bare or in a complex, may bond to spectators, and not if one of its ligands is their like. Any other bond to one counts as another species, and so as another step. Whether such a layer would form, or last at a process's temperature, isn't tested here.", "the_layer_alone_in_rev-vdW-DF2": {"copies_by_their_bonds": {"C to 1 Ir": 8}}, "known_errors": ["Against 9 binding energies of H, O and small molecules on Ru, Rh and Ir, derived from measurements, the mean absolute error was 0.33 eV (29% of the mean size) in rev-vdW-DF2, 0.49 (43%) in r²SCAN+rVV10, 0.33 (29%) in optB88-vdW and 0.29 (25%) in RPBE. In rev-vdW-DF2, all of them were too strong. RPBE's error is mostly that of NH₃ and two alkanes, which it binds too weakly or not at all. In rev-vdW-DF2, 7 differences between them of over 0.2 eV (0.61 on average) were 25% off, and 100% had the right sign. So rev-vdW-DF2 missed our pass mark (0.2 eV and 25%, with differences under 50% off and 85% right in sign). Trends between faces are barely tested. No measured case had a halogen, a precursor or a large ligand, or was on Mo or a compound.", "That check is of clean faces. Among spectators only two values were checked, water's binding among O on Ru and CO's barrier to burning among O on Rh (with 0.44 of a layer, against the measured 0.5), and the mean absolute error was 0.18 eV (20% of the mean size) in rev-vdW-DF2, 0.33 (37%) in r²SCAN+rVV10, 0.18 (21%) in optB88-vdW and 0.27 (30%) in RPBE. These are too few for a pass.", "A lower arrangement may exist. A fragment that is no step's reactant has seldom had such a start.", "Of 161 random states and tops on covered faces, a search twice as long from another seed found one lower by over 0.1 eV for 29 (18%), by 1.12 eV at most, and only a higher one for 25. It found one for 1 of the 2 that had none.", "In 14 random cases with no spin in the narrower cells, VASP's r²SCAN+rVV10 gave the saddles' heights over their two ends within 0.008 eV of this program's on average (1.0% of their mean size), and 0.04 eV at worst."], "search": "The learned potential PET-MAD relaxed 72 starts, and then 32 changes to the lowest. Another learned potential relaxed the lowest again. DFT relaxed 4 of the proposed structures.", "reaction": "NH3(g) → NH3*", "its_energy_eV": {"covered": {"rev-vdW-DF2": -0.91, "r²SCAN+rVV10": -1.13, "optB88-vdW": -0.9, "RPBE": -0.08, "range": "1.05 eV, 139% of their mean size (0.23 eV without RPBE)", "signs": "agree"}, "clean": {"rev-vdW-DF2": -1.3, "r²SCAN+rVV10": -1.48, "optB88-vdW": -1.28, "RPBE": -0.74}}, "rise_from_the_clean_face_eV": {"rev-vdW-DF2": 0.39, "r²SCAN+rVV10": 0.35, "optB88-vdW": 0.37, "RPBE": 0.65, "range": "0.30 eV, 68% of their mean size (0.04 eV without RPBE)", "signs": "agree"}, "in_rev-vdW-DF2": {"bonded": "N to 1 Ir", "bonded_on_the_clean_face": "N to 1 Ir", "bonds_to_the_slab_Å": {"N1–Ir(s)": [2.19]}, "own_bonds_Å": {"N1–H2": 1.02, "N1–H3": 1.02, "N1–H4": 1.02}, "bader_charge_e": 0.23, "bader_charges_e": {"N1": -0.97, "H2": 0.4, "H3": 0.4, "H4": 0.4}, "work_function_eV": {"the_layer_alone": 6.23, "with_it": 5.8}, "wavenumbers_cm-1": "220 222 272 331 665 667 1250 1593 1598 3343 3435 3440", "to_the_nearest_spectators_Å": ["H3–C(l) 2.34", "H4–C(l) 2.35", "N1–C(l) 2.96"], "structure_Å": "N1 0.00 0.00 2.05; H2 0.98 0.00 2.35; H3 -0.44 0.82 2.48; H4 -0.44 -0.83 2.46; Ir(s) -0.11 0.01 -0.14; C(l) -1.71 2.66 1.78; C(l) -1.74 -2.66 1.78; C(l) 1.60 2.47 1.79"}, "run_times": ["a search for a fragment's layers with the learned potential PET-MAD (136 atoms): 3,047 s on 16 vCPUs (AMD EPYC).", "anneals by molecular dynamics, and relaxations with a learned potential, and not DFT (112 atoms): 83 s on one shared H100.", "relaxations with a learned potential, and not DFT, 2 runs (112 to 116 atoms): 1 to 2 s each on one shared H100.", "rev-vdW-DF2 relaxation of a slab in our DFT code, 9 runs (112 to 116 atoms): 79 to 215 s each on 16 vCPUs (AMD EPYC, Intel Xeon).", "rev-vdW-DF2 single point on a slab in our DFT code, with a search for lower electronic states, 3 runs (112 to 116 atoms): 47 to 508 s each on 16 vCPUs (AMD EPYC).", "a search for a fragment's poses with the learned potential PET-MAD (100 atoms): 77 s on 16 vCPUs (AMD EPYC).", "a search for a fragment's poses among spectators with the learned potential PET-MAD (116 atoms): 295 s on 16 vCPUs (Intel Xeon).", "r²SCAN+rVV10 single point on a slab in our DFT code, with a search for lower electronic states, 2 runs (112 to 116 atoms): 358 to 359 s each on 16 vCPUs (AMD EPYC, Intel Xeon).", "optB88-vdW single point on a slab in our DFT code, with a search for lower electronic states, 2 runs (112 to 116 atoms): 72 to 121 s each on 16 vCPUs (AMD EPYC).", "RPBE single point on a slab in our DFT code, with a search for lower electronic states, 2 runs (112 to 116 atoms): 49 to 191 s each on 16 vCPUs (AMD EPYC, Intel Xeon).", "rev-vdW-DF2 force constants of an adsorbate by finite differences in our DFT code (116 atoms): 2,472 s on 16 vCPUs (Intel Xeon)."]}